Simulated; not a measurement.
{"formula": "Zr3IrPt2Al3", "space_group": "P-62m", "property": "Mössbauer parameters", "of": {"nucleus": "193Ir"}, "method": {"name": "r²SCAN", "program": "dft", "known_error": "These runs use's own PAW data, which differ from the ground state's."}, "notes": ["Spin–orbit coupling is left out, which can move the gradients at and beside Ir and Pt. In our tests it moved some heavy elements' by next to nothing, and Bi's in Bi₂Se₃ by over half."], "structure": {"cell": {"a": 6.664, "c": 4.127}, "sites": [["Zr", "3f", 0.4114, 0, 0], ["Ir", "1a", 0, 0, 0], ["Pt", "2d", "1/3", "2/3", 0.5], ["Al", "3g", 0.7576, 0, 0.5]], "relaxed_in": "r²SCAN", "starting_structure": "a calculated one from the Open Quantum Materials Database"}, "values": {"sites": {"Ir": {"isomer_shift_mm_per_s": 1.5, "quadrupole_splitting_mm_per_s": -2.1, "Vzz_1e21_V_per_m2": -13.6, "asymmetry": 0, "Vzz_axis": "along c"}}}, "ground_state": {"method": "r²SCAN", "program": "dft", "energy_above_hull_meV_per_atom": 0, "magnetic_order": "none"}, "notes_on_the_results": {"notes": ["The parameters are for atoms at rest. Velocities are for the γ ray of 73 keV. The splitting has the sign of eQVzz, for the ground level's tabulated quadrupole moment Q of +751 mb (Stone, IAEA, INDC(NDS)-0833, 2021).", "By Löwdin's projections in the DFT code, Ir's d orbitals hold 8.06 electrons, and dxy + dx²−y² − (dxz + dyz)/2 − dz² is −0.02, with z along the axis of Vzz. These counts move charge from anions to cations, so they compare only between sites with like neighbours, and to about 0.03 electron. A positive imbalance makes Vzz more positive, but uneven p orbitals, which aren't counted, often outweigh it.", "The isomer shift is against Ir metal, from the density at the nucleus by a straight line that is fitted to the measured shifts of 7 sites. So few sites make the known error itself unsure, and five of them are complex ions, which we calculated in salts of our own choice."]}, "run_times": {"this_property": ["r²SCAN single point with electric field gradients (9 atoms, 2,940 k-points): 56 s on 4 vCPUs (Intel Xeon).", "r²SCAN single point with electric field gradients on a coarser k-mesh as a check (9 atoms, 1,600 k-points): 40 s on 4 vCPUs (Intel Xeon).", "r²SCAN single point (9 atoms, 768 k-points): 31 s on 4 vCPUs (AMD EPYC).", "Together these used 8.5 vCPU-minutes."]}}